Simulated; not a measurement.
{"formula": "MgVF6", "space_group": "P-1", "property": "magnetic ground state among collinear orders", "method": {"name": "r²SCAN+U (U = 1 eV on V)", "program": "dft", "known_error": "On oxides and halides with a U in our tests, it told rightly whether a magnet has a net moment or is an antiferromagnet in 158 of 184, missed measured ordered moments by 0.3 μB on average, and gave an order to 10 of 11 that really have none. Its competing phases and elements may have used one too. Put on one zero, their energies agreed within 0.13 meV per atom in nine of ten, but about one magnetic run in fifty ended in another state."}, "notes": ["The moments are spins alone, and a site's is that within a sphere whose radius is about 0.4 of its atom's shortest bond.", "In our tests on five chlorides and bromides, the gap in r²SCAN with a U was up to 1.5 eV too narrow. We have tested no fluoride, whose gap may be several eV too narrow.", "A U can give moments to a compound with one d electron that really has none, as it does the metal SrVO₃, and VO₂, whose ions really pair.", "With a U, an order of the d orbitals can distort a crystal far more than it really does."], "caution": "Some of these results are doubtful; see the notes after them.", "values": {"magnetic_order": "ferromagnetic", "kind_of_order_is_decided_in_this_method": false, "net_moment_μB_per_formula_unit": 1.0, "magnetisation_T": 0.12, "site_moments_μB": {"V": 0.79}, "list_of_orders": [{"order": "parallel spins", "energy_meV_per_magnetic_atom": 0}, {"order": "spins opposed in none of the V–V pairs at 5.07 Å, all at 5.09 Å, none at 5.32 Å and all at 5.37 Å", "energy_meV_per_magnetic_atom": 0.3}, {"order": "spins opposed in none of the V–V pairs at 5.07 Å, none at 5.09 Å, all at 5.32 Å and all at 5.37 Å", "energy_meV_per_magnetic_atom": 0.3}, {"order": "spins opposed in all of the V–V pairs at 5.07 Å, none at 5.09 Å, half at 5.32 Å and all at 5.37 Å", "energy_meV_per_magnetic_atom": 0.3}]}, "structure": {"cell": {"a": 5.068, "b": 5.091, "c": 5.312, "alpha": 62.1, "beta": 61.61, "gamma": 60.46}, "sites": [["Mg", "1a", 0, 0, 0], ["V", "1h", 0.5, 0.5, 0.5], ["F", "2i", 0.1528, 0.7409, 0.7437], ["F", "2i", 0.2662, 0.6446, 0.2533], ["F", "2i", 0.3612, 0.1617, 0.7358]], "relaxed_in": "r²SCAN+U (U = 1 eV on V)", "starting_structure": "a calculated one from the Materials Project"}, "ground_state": {"method": "r²SCAN+U", "program": "dft", "energy_above_hull_meV_per_atom": 0}, "notes_on_the_results": {"notes": ["By their coarse meshes of k-points, the list's energies can be several meV off.", "The lowest orders that were compared lie within 1 meV per magnetic atom of each other, so in this method the crystal would order only below about 10 K, if at all, unless other pairs of spins couple more strongly.", "The crystal's relaxation began in space group R-3 with 8 atoms in the primitive cell, and didn't keep that symmetry.", "The magnetic order is undecided, since the lowest states are too close to rank with confidence. One of them has opposed spins and no net moment, and the values are for another.", "This is the lowest state found from nine collinear starts. The list's distances and energies, per V, are from rougher runs with fewer k-points, on the structure relaxed from parallel spins. With the full k-points, and relaxed only where that promised a gain, the best other state lies 0.3 meV per V higher. The gap depends on the order: in r²SCAN+U and on the same k-points, another state, with opposed spins and no net moment, has a gap that is 0.06 eV wider. The list leaves out further states, from +0.4 up.", "The electrons with a U may settle in several states, and this is the lowest that a search found in this cell. The orbitals with a U have less symmetry than the starting structure, and the atoms were free to follow. A run that starts from free atoms' orbitals, with high parallel spins, ends instead in a metal. That lies 39 meV per atom above the lowest state that a search of the orbitals finds, with both on a starting guess that a learned potential had relaxed and DFT hadn't."]}}